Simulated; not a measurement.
{"formula": "Cs2Ni3F8", "space_group": "C2/m", "property": "refractive index and optical absorption", "method": {"name": "r²SCAN+U by independent particles, moved to HSE06's gap, without excitons, local fields, phonons or spin–orbit coupling", "program": "dft", "known_error": "We have no test on magnets, and in our tests on 54 other crystals with direct gaps over 1.2 eV, it missed the refractive index measured below the gap by 3% on average."}, "notes": ["In a magnet one shift for all transitions is crude, and those within an ion's own shell, which colour many such crystals, are missing.", "The onsets share the error of HSE06's gap. In our tests on 44 magnetic insulators of 3d metals, HSE06 missed the measured gap, mostly an edge of absorption, by 0.7 eV on average, and was usually too wide.", "Coordinates of k are in the reciprocal axes of the conventional cell.", "The remaining notes are on the crystal's structure and ground state.", "In our tests on five chlorides and bromides, the gap in r²SCAN with a U was up to 1.5 eV too narrow. We have tested no fluoride, whose gap may be several eV too narrow.", "r²SCAN+U can choose the wrong magnetic order, or give one to a crystal that really has none."], "caution": "The crystal's structure or ground state is in some doubt; see the notes after the results.", "values": {"refractive_index_at_long_wavelengths": 1.5, "electronic_permittivity": 2.25, "refractive_index_at_589_nm": 1.51, "refractive_index_at_589_nm_by_polarisation": {"perpendicular to the bc plane": 1.5, "along c": 1.51, "along b": 1.52}, "birefringence_at_long_wavelengths": 0.013, "birefringence_at_589_nm": 0.014, "abbe_number": 74, "onset_of_direct_absorption_at_1_per_μm_eV": 6.47, "onset_above_band_gap_eV": 0.49, "onset_of_direct_absorption_at_10_per_μm_eV": 7.95, "direct_absorption_at_589_nm_per_μm": 0, "efficiency_of_an_ideal_solar_cell_0.5_μm_thick_by_direct_absorption_percent": 0.0}, "structure": {"cell": {"a": 13.901, "b": 6.248, "c": 5.392, "beta": 107.94}, "sites": [["Cs", "4i", 0.2735, 0, 0.8141], ["Ni", "2a", 0, 0, 0], ["Ni", "4h", 0, 0.2547, 0.5], ["F", "4i", 0.0796, 0, 0.3959], ["F", "4i", 0.4111, 0, 0.5293], ["F", "8j", 0.0786, 0.219, 0.8752]], "relaxed_in": "r²SCAN+U (U = 2.4 eV on Ni)", "starting_structure": "a calculated one from the Alexandria database"}, "ground_state": {"method": "r²SCAN+U", "program": "dft", "energy_above_hull_meV_per_atom": 50, "magnetic_order": "ferrimagnetic", "kind_of_order_is_decided_in_this_method": false}, "notes_on_the_results": {"notes": ["Every transition is moved up by 1.19 eV, which makes the least direct gap 6.05 eV, as in HSE06. The band gap in HSE06 is 5.98 eV, and without phonons nothing is absorbed between the two.", "The transition across r²SCAN+U's least direct gap, at the zone-boundary point k = (0, 0, 0.5), is weak: its Kane energy 2|p|²/m is 0.01 eV, as a mean over polarisations. The first transition at that point whose mean Kane energy is 1 eV or more lies 2.57 eV higher.", "Direct absorption that is under 1 per μm, but can still matter in a thick piece, begins at the least direct gap of 6.05 eV.", "Some polarisation reaches 1 per μm at 6.35 eV, and at 6.49 eV all of them do, a spread of 0.13 eV. The first polarisation lies nearly perpendicular to the ab plane and the last perpendicular to the bc plane, 77° apart. In between, the strongest absorption falls back to 1.4 per μm, at 6.48 eV.", "Up to 13 eV, the mean ε₂, smoothed by 0.1 eV, has peaks of 1.5 at 9.1 eV and 1.2 at 10.9 eV.", "The remaining notes are on the crystal's structure and ground state.", "The magnetic order is undecided, since the lowest states are too close to rank with confidence."]}, "run_times": {"this_property": ["HSE06 single point with band energies (13 atoms, 30 k-points, bands at 6 k-points, spin-polarised): 23 s on 16 vCPUs (AMD EPYC).", "r²SCAN+U single point with independent-particle optics (13 atoms, 160 k-points, 80-point k-mesh for the optics, 126 bands, k·p interpolation between the k-points, spin-polarised): 30 s on 16 vCPUs (AMD EPYC).", "r²SCAN+U single point with independent-particle optics (13 atoms, 160 k-points, 1 k-point for the optics, 43 empty bands, spin-polarised): 32 s on 16 vCPUs (AMD EPYC).", "Together these used 23 vCPU-minutes."]}}